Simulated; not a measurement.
{"material": "HfPt₃ on SiGe(001)", "family": "metallic compounds on silicon and germanium", "design": {"semiconductor": "SiGe", "face": "(001)", "contact": "HfPt3"}, "name": "HfPt₃ on SiGe(001)", "semiconductor": "SiGe", "semiconductor_face": "(001)", "contact": "HfPt3", "contact_structure": "relaxed from COD 1523507", "contact_space_group": "P6_3/mmc", "spin": "none, so any magnetic order is left out", "terminating_element": null, "segregated_element": null, "method": "Periodic cells of alternating semiconductor and contact, each with two interfaces and its own orientation of the contact, which takes the strain. The learned potential PET-MAD chose each cell's endings and arrangement. Our DFT code then relaxed all but the semiconductor's middle in r²SCAN (PAW, 480 eV). A barrier joins r²SCAN's Fermi level to the bulk's HSE06 band edges through the electrostatic potential in that middle, with spin–orbit coupling in the valence edge. It and the interface energy are means of the cell's two interfaces. The interface energy is against the bulk semiconductor and the strained contact, whose strain energy is the learned potential's, at the chemical potentials given, which are in the middle of any range that is left free, and against the pure element for any added atoms. That with no reservoir has each cell at the potentials that favour it least, of those that the two crystals allow. A relaxation has settled once its forces are under 0.12 eV/Å and the next step promises under 0.03 eV, or once they are under 0.35 eV/Å and two steps have gained under 0.03 eV.", "check_against_measurements": {"summary": "This method failed its comparison with measurements on such contacts. Against published barriers of 12 compound contacts on Si and Ge, half of them sputtered nitrides and most with one reading, it was 0.30 eV off (root mean square). The difference between two contacts was 0.36 eV off, which is worse than the 0.26 eV of predicting none, and had the right sign in only 7 of 18 pairs that differ by 0.2 eV or more. Three of the nitrides, including the worst miss, had an amorphous layer at the interface, which the calculation lacks, but it fails without them too. SiGe and interface energies are unchecked. So these values are this method's, and aren't known to be a real contact's.", "properties": {}}, "notes": ["every interface is clean and at 0 K; the search lets the outer 3 to 4 Å of each crystal mix, which for a reactive metal can take up most or all of the contact, as that may be only 11 Å thick", "the search is short and can miss the lowest arrangement, and the barriers have no image lowering or band bending", "the k-mesh is shifted to leave out the zone's centre, so states at a band's very edge aren't sampled; a negative barrier means that the Fermi level lies in the band, and its size is rough", "VASP supplied the band edges' small steps from the k-mesh to the true extrema, and the spin–orbit shift", "SiGe is an ordered crystal, which stands for the alloy with equal parts"], "caution": "Some of these results are doubtful; see the notes after them.", "electron_barrier_eV": 0.76, "hole_barrier_eV": 0.27, "hse06_band_gap_eV": 1.03, "interface_energy_J_per_m2": 0.84, "interface_energy_with_no_reservoir_J_per_m2": 0.92, "values_are": "means over the cells", "cells_without_a_result": 0, "barrier_standard_error_eV": 0.14, "barrier_standard_error_is": "from the 0.14 eV by which such a contact's cells usually scatter", "chemical_potentials_against_the_elements_eV": {"Si": 0.01, "Ge": 0.01, "Hf": -2.32, "Pt": -0.76}, "cells": [{"contact_face": "(0001)", "contact_strains_percent": [-2.1, -5.8], "area_angstrom2": 76.9, "formula": "Ge45Hf27Pt82Si50", "electron_barrier_eV": 0.76, "hole_barrier_eV": 0.27, "interface_energy_J_per_m2": 0.84, "rough_electron_barriers_at_the_semiconductors_upper_and_lower_faces_from_the_field_in_its_middle_eV": [0.69, 0.84], "k_mesh": [6, 2, 1], "largest_force_eV_per_angstrom": 0.077, "relaxation_settled": true, "thickest_mixed_layer_angstrom": 2.9, "contact_atoms": 109, "contact_atoms_over_3.6_angstrom_from_the_semiconductors": 77, "structure_from_the_learned_potential": {"lattice_angstrom": [[3.921, 3.921, 0.0], [-11.762, 7.841, 0.0], [4.26, -4.949, 48.469]], "species": ["Pt", "Pt", "Pt", "Pt", "Pt", "Pt", "Pt", "Pt", "Pt", "Hf", "Hf", "Hf", "Hf", "Hf", "Hf", "Pt", "Pt", "Pt", "Pt", "Pt", "Pt", "Pt", "Pt", "Pt", "Si", "Si", "Si", "Si", "Pt", "Si", "Ge", "Ge", "Ge", "Ge", "Ge", "Si", "Si", "Si", "Si", "Si", "Ge", "Ge", "Ge", "Ge", "Ge", "Si", "Si", "Si", "Si", "Si", "Ge", "Ge", "Ge", "Ge", "Ge", "Si", "Si", "Si", "Si", "Si", "Ge", "Ge", "Ge", "Ge", "Ge", "Si", "Si", "Si", "Si", "Si", "Ge", "Ge", "Ge", "Ge", "Ge", "Si", "Si", "Si", "Si", "Si", "Ge", "Ge", "Ge", "Ge", "Ge", "Si", "Si", "Si", "Si", "Si", "Ge", "Ge", "Ge", "Ge", "Ge", "Si", "Si", "Si", "Si", "Si", "Ge", "Ge", "Ge", "Ge", "Ge", "Si", "Si", "Si", "Si", "Si", "Ge", "Ge", "Ge", "Ge", "Ge", "Si", "Pt", "Si", "Si", "Pt", "Pt", "Pt", "Pt", "Pt", "Pt", "Pt", "Hf", "Pt", "Hf", "Hf", "Si", "Si", "Hf", "Hf", "Hf", "Pt", "Pt", "Pt", "Pt", "Pt", "Pt", "Pt", "Pt", "Pt", "Pt", "Pt", "Pt", "Pt", "Pt", "Pt", "Pt", "Pt", "Pt", "Hf", "Hf", "Hf", "Hf", "Hf", "Hf", "Pt", "Pt", "Pt", "Pt", "Pt", "Pt", "Pt", "Pt", "Pt", "Pt", "Pt", "Pt", "Pt", "Pt", "Pt", "Pt", "Pt", "Pt", "Hf", "Hf", "Hf", "Pt", "Pt", "Pt", "Hf", "Hf", "Hf", "Pt", "Pt", "Pt", "Pt", "Pt", "Pt", "Pt", "Pt", "Pt", "Pt", "Pt", "Pt", "Pt", "Pt", "Pt", "Hf", "Hf", "Hf"], "cartesian_positions_angstrom": [[-3.428, 5.36, -16.639], [-1.509, 7.296, -16.616], [-6.708, 8.622, -16.585], [-9.306, 9.245, -16.565], [1.807, 4.029, -16.553], [-2.766, 2.689, -16.564], [-8.659, 6.685, -16.55], [-0.186, 2.044, -16.529], [-4.069, 7.962, -16.556], [-6.014, 6.02, -16.356], [-0.818, 4.682, -16.337], [-7.348, 11.196, -16.183], [-3.943, 3.873, -14.457], [1.375, 2.473, -14.352], [-5.234, 9.089, -14.351], [-7.212, 7.189, -14.076], [-2.012, 5.835, -14.018], [-6.536, 4.528, -14.001], [-1.342, 3.132, -14.002], [-0.674, 0.577, -13.937], [0.662, 5.071, -13.902], [-4.62, 6.545, -13.546], [-7.815, 9.765, -13.55], [-9.786, 7.794, -13.403], [-2.413, 4.351, -12.184], [-7.936, 7.766, -11.895], [-0.122, 4.015, -11.862], [-11.554, 7.813, -11.851], [-4.747, 3.96, -11.82], [-3.367, 7.772, -11.788], [0.058, 1.988, -10.484], [-7.843, 5.827, -10.459], [-7.817, 9.754, -10.452], [-0.062, 5.982, -10.41], [-3.946, 5.889, -10.37], [-1.937, 2.005, -9.097], [-5.867, 9.781, -9.049], [-9.777, 9.814, -9.052], [-5.923, 5.899, -9.018], [-1.973, 5.84, -8.971], [1.97, 3.952, -7.681], [-9.8, 7.842, -7.661], [-1.972, 7.84, -7.632], [-5.888, 7.851, -7.615], [-1.947, 3.891, -7.601], [-0.001, 0.006, -6.262], [-3.922, 7.845, -6.236], [-7.855, 7.844, -6.243], [0.025, 3.92, -6.246], [-3.928, 3.915, -6.242], [0.0, 1.96, -4.852], [-7.841, 5.881, -4.852], [-7.841, 9.802, -4.852], [0.0, 5.881, -4.852], [-3.921, 5.881, -4.852], [-5.881, 9.802, -3.465], [-1.96, 5.881, -3.465], [-5.881, 5.881, -3.465], [1.96, 1.96, -3.465], [-1.96, 1.96, -3.465], [-9.802, 7.841, -2.079], [-5.881, 3.921, -2.079], [-5.881, 7.841, -2.079], [1.96, 3.921, -2.079], [-1.96, 3.921, -2.079], [-3.921, 7.841, -0.693], [0.0, 3.921, -0.693], [-3.921, 3.921, -0.693], [-7.841, 7.841, -0.693], [0.0, 0.0, -0.693], [-7.841, 5.881, 0.693], [0.0, 5.881, 0.693], [-3.921, 5.881, 0.693], [-7.841, 9.802, 0.693], [0.0, 1.96, 0.693], [-1.96, 5.881, 2.079], [1.96, 1.96, 2.079], [-1.96, 1.96, 2.079], [-5.881, 5.881, 2.079], [-5.881, 9.802, 2.079], [-5.881, 3.921, 3.465], [1.96, 3.921, 3.465], [-1.96, 3.921, 3.465], [-5.881, 7.841, 3.465], [-9.802, 7.841, 3.465], [0.0, 3.921, 4.852], [-7.841, 7.841, 4.852], [0.0, 0.0, 4.852], [-3.921, 3.921, 4.852], [-3.921, 7.841, 4.852], [0.062, 5.871, 6.249], [-7.883, 9.816, 6.261], [0.001, 1.953, 6.281], [-3.894, 5.881, 6.215], [-7.887, 5.876, 6.218], [-5.896, 5.869, 7.525], [-1.911, 5.84, 7.585], [-5.923, 9.83, 7.636], [1.938, 1.997, 7.72], [-1.933, 1.931, 7.735], [-5.826, 3.917, 8.877], [-5.975, 7.798, 8.912], [-1.898, 3.945, 9.061], [-9.812, 7.85, 9.088], [1.918, 3.909, 9.226], [-3.938, 7.801, 10.093], [-3.923, 3.899, 10.382], [-7.825, 7.783, 10.469], [-7.81, 11.684, 10.556], [-0.088, 3.977, 10.713], [-3.625, 5.964, 11.566], [-7.788, 5.669, 11.61], [-7.615, 9.689, 11.936], [0.058, 1.84, 12.017], [0.128, 6.082, 12.06], [-5.726, 4.864, 12.561], [-1.667, 3.49, 12.641], [-5.584, 8.951, 13.226], [-9.656, 9.877, 13.221], [-1.998, 6.488, 13.366], [-4.728, 6.672, 13.791], [-3.72, 3.65, 14.608], [-0.174, 1.607, 14.673], [1.763, 3.526, 15.001], [-6.678, 7.888, 15.158], [-8.639, 5.994, 15.175], [-0.929, 4.418, 15.186], [-9.32, 8.61, 15.146], [-6.177, 4.933, 15.384], [-7.368, 10.617, 15.321], [-2.365, 1.922, 15.388], [-3.293, 5.861, 15.591], [-3.934, 3.299, 17.431], [1.31, 1.938, 17.411], [-5.245, 8.452, 17.474], [-1.283, 2.625, 17.472], [0.677, 4.607, 17.484], [3.264, 3.907, 17.539], [-1.949, 5.255, 17.613], [-7.211, 6.476, 17.599], [-7.85, 9.085, 17.564], [-4.593, 5.856, 17.659], [-9.802, 7.156, 17.599], [-2.643, 7.772, 17.736], [1.718, 3.455, 19.897], [-8.737, 6.055, 19.966], [-3.501, 4.741, 19.979], [-1.523, 6.711, 20.021], [-0.224, 1.51, 19.888], [-6.766, 8.022, 19.96], [-2.844, 2.151, 19.896], [-9.382, 8.688, 19.948], [-4.172, 7.36, 20.039], [-0.879, 4.104, 20.044], [-7.429, 10.644, 19.99], [-6.132, 5.406, 20.108], [2.171, 4.968, 22.306], [-8.29, 7.584, 22.342], [-3.056, 6.271, 22.378], [-2.424, 3.652, 22.364], [-8.963, 10.198, 22.34], [-3.739, 8.886, 22.409], [-5.009, 4.304, 22.409], [0.218, 2.996, 22.353], [-6.324, 9.536, 22.362], [-0.436, 5.634, 22.382], [-10.903, 8.256, 22.335], [-5.678, 6.948, 22.415], [-2.849, 2.141, 24.744], [-9.387, 8.678, 24.731], [-4.159, 7.37, 24.786], [-1.543, 6.717, 24.775], [-0.237, 1.488, 24.727], [-6.774, 8.026, 24.761], [1.725, 3.45, 24.729], [-8.734, 6.064, 24.765], [-3.504, 4.754, 24.773], [-0.89, 4.101, 24.755], [-7.425, 10.639, 24.739], [-6.118, 5.409, 24.794], [-1.34, 2.568, 27.12], [-7.872, 9.103, 27.114], [-2.648, 7.792, 27.159], [-3.953, 3.238, 27.2], [1.276, 1.935, 27.156], [-5.258, 8.465, 27.202], [3.232, 3.903, 27.112], [-7.228, 6.514, 27.155], [-1.998, 5.204, 27.139], [0.643, 4.55, 27.12], [-9.811, 7.162, 27.124], [-4.585, 5.855, 27.163], [1.722, 3.462, 29.511], [-8.737, 6.071, 29.564], [-3.509, 4.762, 29.553], [-1.56, 6.703, 29.554], [-0.251, 1.498, 29.52], [-6.789, 8.018, 29.553], [-2.856, 2.133, 29.542], [-9.385, 8.677, 29.5], [-4.158, 7.363, 29.574], [-0.894, 4.101, 29.496], [-7.429, 10.636, 29.468], [-6.125, 5.402, 29.512]]}, "structure_relaxed_in_r2scan": {"lattice_angstrom": [[3.921, 3.921, 0.0], [-11.762, 7.841, 0.0], [4.288, -4.94, 48.47]], "species": ["Pt", "Pt", "Pt", "Pt", "Pt", "Pt", "Pt", "Pt", "Pt", "Hf", "Hf", "Hf", "Hf", "Hf", "Hf", "Pt", "Pt", "Pt", "Pt", "Pt", "Pt", "Pt", "Pt", "Pt", "Si", "Si", "Si", "Si", "Pt", "Si", "Ge", "Ge", "Ge", "Ge", "Ge", "Si", "Si", "Si", "Si", "Si", "Ge", "Ge", "Ge", "Ge", "Ge", "Si", "Si", "Si", "Si", "Si", "Ge", "Ge", "Ge", "Ge", "Ge", "Si", "Si", "Si", "Si", "Si", "Ge", "Ge", "Ge", "Ge", "Ge", "Si", "Si", "Si", "Si", "Si", "Ge", "Ge", "Ge", "Ge", "Ge", "Si", "Si", "Si", "Si", "Si", "Ge", "Ge", "Ge", "Ge", "Ge", "Si", "Si", "Si", "Si", "Si", "Ge", "Ge", "Ge", "Ge", "Ge", "Si", "Si", "Si", "Si", "Si", "Ge", "Ge", "Ge", "Ge", "Ge", "Si", "Si", "Si", "Si", "Si", "Ge", "Ge", "Ge", "Ge", "Ge", "Si", "Pt", "Si", "Si", "Pt", "Pt", "Pt", "Pt", "Pt", "Pt", "Pt", "Hf", "Pt", "Hf", "Hf", "Si", "Si", "Hf", "Hf", "Hf", "Pt", "Pt", "Pt", "Pt", "Pt", "Pt", "Pt", "Pt", "Pt", "Pt", "Pt", "Pt", "Pt", "Pt", "Pt", "Pt", "Pt", "Pt", "Hf", "Hf", "Hf", "Hf", "Hf", "Hf", "Pt", "Pt", "Pt", "Pt", "Pt", "Pt", "Pt", "Pt", "Pt", "Pt", "Pt", "Pt", "Pt", "Pt", "Pt", "Pt", "Pt", "Pt", "Hf", "Hf", "Hf", "Pt", "Pt", "Pt", "Hf", "Hf", "Hf", "Pt", "Pt", "Pt", "Pt", "Pt", "Pt", "Pt", "Pt", "Pt", "Pt", "Pt", "Pt", "Pt", "Pt", "Pt", "Hf", "Hf", "Hf"], "cartesian_positions_angstrom": [[-3.433, 5.346, -16.646], [-1.523, 7.268, -16.612], [-6.712, 8.599, -16.584], [-9.309, 9.223, -16.54], [1.798, 4.008, -16.56], [-2.774, 2.668, -16.548], [-8.656, 6.676, -16.519], [-0.204, 2.023, -16.504], [-4.073, 7.941, -16.549], [-6.012, 5.998, -16.318], [-0.826, 4.668, -16.326], [-7.357, 11.171, -16.214], [-3.96, 3.88, -14.455], [1.386, 2.481, -14.348], [-5.25, 9.058, -14.34], [-7.213, 7.151, -14.021], [-2.01, 5.823, -14.014], [-6.557, 4.486, -13.988], [-1.332, 3.13, -14.002], [-0.663, 0.572, -13.923], [0.668, 5.085, -13.874], [-4.614, 6.503, -13.528], [-7.805, 9.75, -13.557], [-9.772, 7.794, -13.431], [-2.417, 4.326, -12.184], [-7.936, 7.805, -11.859], [-0.139, 4.053, -11.845], [-11.531, 7.779, -11.86], [-4.744, 4.015, -11.79], [-3.335, 7.797, -11.742], [0.076, 1.989, -10.505], [-7.854, 5.851, -10.445], [-7.802, 9.761, -10.406], [-0.077, 6.016, -10.392], [-3.965, 5.928, -10.336], [-1.931, 2.011, -9.109], [-5.853, 9.784, -9.013], [-9.784, 9.813, -9.038], [-5.939, 5.908, -8.988], [-1.986, 5.837, -8.952], [1.968, 3.956, -7.684], [-9.797, 7.846, -7.648], [-1.979, 7.844, -7.626], [-5.886, 7.854, -7.592], [-1.942, 3.886, -7.6], [-0.002, 0.007, -6.262], [-3.92, 7.842, -6.227], [-7.854, 7.846, -6.233], [0.026, 3.922, -6.245], [-3.927, 3.911, -6.243], [0.0, 1.96, -4.852], [-7.841, 5.881, -4.852], [-7.841, 9.802, -4.852], [0.0, 5.881, -4.852], [-3.921, 5.881, -4.852], [-5.881, 9.802, -3.465], [-1.96, 5.881, -3.465], [-5.881, 5.881, -3.465], [1.96, 1.96, -3.465], [-1.96, 1.96, -3.465], [-9.802, 7.841, -2.079], [-5.881, 3.921, -2.079], [-5.881, 7.841, -2.079], [1.96, 3.921, -2.079], [-1.96, 3.921, -2.079], [-3.921, 7.841, -0.693], [0.0, 3.921, -0.693], [-3.921, 3.921, -0.693], [-7.841, 7.841, -0.693], [0.0, 0.0, -0.693], [-7.841, 5.881, 0.693], [0.0, 5.881, 0.693], [-3.921, 5.881, 0.693], [-7.841, 9.802, 0.693], [0.0, 1.96, 0.693], [-1.96, 5.881, 2.079], [1.96, 1.96, 2.079], [-1.96, 1.96, 2.079], [-5.881, 5.881, 2.079], [-5.881, 9.802, 2.079], [-5.881, 3.921, 3.465], [1.96, 3.921, 3.465], [-1.96, 3.921, 3.465], [-5.881, 7.841, 3.465], [-9.802, 7.841, 3.465], [0.0, 3.921, 4.852], [-7.841, 7.841, 4.852], [0.0, 0.0, 4.852], [-3.921, 3.921, 4.852], [-3.921, 7.841, 4.852], [0.055, 5.869, 6.25], [-7.884, 9.819, 6.258], [-0.006, 1.951, 6.281], [-3.904, 5.885, 6.207], [-7.897, 5.875, 6.21], [-5.908, 5.881, 7.503], [-1.93, 5.85, 7.571], [-5.926, 9.833, 7.632], [1.933, 1.979, 7.712], [-1.942, 1.932, 7.737], [-5.857, 3.931, 8.847], [-6.006, 7.8, 8.891], [-1.924, 3.963, 9.065], [-9.817, 7.85, 9.091], [1.914, 3.888, 9.223], [-3.971, 7.813, 10.046], [-3.981, 3.935, 10.366], [-7.831, 7.778, 10.468], [-7.814, 11.67, 10.56], [-0.092, 4.042, 10.7], [-3.637, 6.006, 11.536], [-7.803, 5.656, 11.586], [-7.564, 9.68, 11.963], [0.072, 1.829, 12.037], [0.103, 6.127, 12.059], [-5.746, 4.814, 12.506], [-1.616, 3.514, 12.6], [-5.52, 8.907, 13.279], [-9.64, 9.887, 13.214], [-2.046, 6.496, 13.382], [-4.782, 6.594, 13.723], [-3.73, 3.652, 14.539], [-0.169, 1.598, 14.691], [1.757, 3.538, 14.997], [-6.612, 7.87, 15.233], [-8.624, 6.012, 15.214], [-0.932, 4.443, 15.163], [-9.314, 8.633, 15.156], [-6.186, 4.915, 15.396], [-7.36, 10.625, 15.3], [-2.375, 1.943, 15.342], [-3.324, 5.838, 15.524], [-3.93, 3.299, 17.435], [1.32, 1.948, 17.432], [-5.235, 8.47, 17.531], [-1.284, 2.618, 17.452], [0.683, 4.61, 17.473], [3.274, 3.914, 17.55], [-1.951, 5.25, 17.587], [-7.203, 6.483, 17.622], [-7.848, 9.081, 17.549], [-4.57, 5.87, 17.634], [-9.799, 7.171, 17.603], [-2.632, 7.766, 17.726], [1.725, 3.463, 19.886], [-8.725, 6.056, 19.975], [-3.49, 4.746, 19.979], [-1.513, 6.713, 20.022], [-0.214, 1.517, 19.884], [-6.751, 8.024, 19.959], [-2.835, 2.154, 19.888], [-9.37, 8.695, 19.934], [-4.159, 7.359, 20.047], [-0.872, 4.107, 20.028], [-7.417, 10.646, 19.992], [-6.118, 5.409, 20.094], [2.185, 4.963, 22.314], [-8.278, 7.579, 22.358], [-3.044, 6.263, 22.386], [-2.414, 3.643, 22.359], [-8.953, 10.189, 22.33], [-3.729, 8.877, 22.404], [-4.993, 4.294, 22.408], [0.236, 2.988, 22.333], [-6.307, 9.526, 22.36], [-0.416, 5.636, 22.371], [-10.884, 8.257, 22.322], [-5.66, 6.947, 22.41], [-2.846, 2.143, 24.745], [-9.385, 8.681, 24.729], [-4.155, 7.371, 24.788], [-1.538, 6.715, 24.778], [-0.235, 1.492, 24.718], [-6.769, 8.026, 24.762], [1.728, 3.453, 24.721], [-8.729, 6.065, 24.764], [-3.5, 4.755, 24.772], [-0.886, 4.102, 24.761], [-7.422, 10.641, 24.737], [-6.115, 5.41, 24.797], [-1.347, 2.569, 27.125], [-7.876, 9.106, 27.114], [-2.652, 7.794, 27.165], [-3.955, 3.244, 27.203], [1.274, 1.944, 27.157], [-5.258, 8.476, 27.205], [3.227, 3.914, 27.109], [-7.232, 6.527, 27.162], [-2.005, 5.216, 27.151], [0.647, 4.559, 27.122], [-9.807, 7.173, 27.125], [-4.583, 5.867, 27.169], [1.731, 3.463, 29.525], [-8.728, 6.076, 29.586], [-3.502, 4.765, 29.56], [-1.556, 6.701, 29.57], [-0.25, 1.498, 29.52], [-6.785, 8.018, 29.562], [-2.853, 2.132, 29.55], [-9.38, 8.677, 29.5], [-4.15, 7.368, 29.584], [-0.888, 4.101, 29.51], [-7.424, 10.636, 29.464], [-6.117, 5.401, 29.525]]}}], "notes_on_the_results": {"notes": ["in its cell the two crystals have mixed, so the interface isn't abrupt: the barrier there is that of the mixed layer found, and not of the contact's own crystal and face, and the interface energy includes the heat of that reaction, as far as this thin cell and short search let it go", "the search could add or remove atoms at the chemical potentials given, as if from a reservoir, and the interface energy includes what that gained; had the two crystals been their only source, with pure elements left over, the same cells would give 0.92 J/m², or less if those elements reacted in turn"]}, "run_times": ["structure search with the learned potential PET-MAD (204 atoms): 1,093 s on 16 vCPUs (AMD EPYC).", "r²SCAN relaxation in our DFT code (204 atoms): 444 s on 60 vCPUs (AMD EPYC).", "r²SCAN single point in our DFT code (204 atoms): 629 s on 60 vCPUs (AMD EPYC)."]}